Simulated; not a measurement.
{"series": "Permittivity and gap: a (110) superlattice of rutile TiO₂ and another oxide, with 2 and 1 planes of cations in turn, stress-free", "what_changes": "that oxide", "about": "These values are gathered from the members' own records, and the series may have further members that aren't given here. A pair of members is compared in the methods that have both. The methods disagree on it if two put it in opposite orders, each by more than any stated margin, and it's otherwise too close to tell if one is within that margin. Signs are counted likewise. A percentage is null where the mean size is within the margin. Agreement between methods doesn't show that they're right.", "quantities": [{"quantity": "1000 over the static permittivity normal to the layers", "methods_and_checks": ["DFT in VASP at 0 K, in small ordered cells, from structures that the learned potential PET-MAD proposed. Each functional has its own relaxations. A ferroelectric cell's permittivity is that of one frozen domain. So a dopant or strain that makes it more polar can lower it here, and yet raise it at room temperature, by bringing the Curie point nearer. No such permittivity has a check against measurements. Of the checks against measurements that bear on such cells, r²SCAN+rVV10 passed 1 and missed 2, as the members' records say. None was of a superlattice. Undoped rutile TiO₂ is much too soft here. Its permittivity in r²SCAN+rVV10 is about 270 along a and 440 along c, against a measured 90 and 167 at room temperature, and 115 and 251 at 4 K (Samara and Peercy). So it probably turns polar too readily with strain or dopants. In PBEsol even the stress-free crystal distorts, by its vibration at (½, ½, ¼), which the real one doesn't."], "members": [{"member": "GeO₂", "r²SCAN+rVV10": 26.4, "LDA": 27.0}, {"member": "HfO₂", "note": "Its own record lists a doubt.", "r²SCAN+rVV10": 16.7, "LDA": 15.1}, {"member": "SiO₂", "note": "Its own record lists a doubt.", "r²SCAN+rVV10": 29.4, "LDA": 30.1}, {"member": "SnO₂", "note": "Its own record lists a doubt.", "r²SCAN+rVV10": 30.4, "LDA": 29.2}, {"member": "ZrO₂", "note": "Its own record lists a doubt.", "r²SCAN+rVV10": 13.5, "LDA": 12.2}], "agreement": {"margin": 0.4, "all methods": {"on_each_member's_sign": {"agree": 5, "disagree": 0}, "on_each_pair's_order": {"agree": 9, "disagree": 1}}, "LDA against r²SCAN+rVV10": {"on_each_member's_sign": {"agree": 5, "disagree": 0}, "on_each_pair's_order": {"agree": 9, "disagree": 1}, "mean_difference": -0.56, "mean_absolute_difference_as_percent_of_the_mean_size": 4.6, "mean_absolute_difference_in_changes_between_members_as_percent_of_their_mean_size": 14.0}}}, {"quantity": "1000 over the mean static permittivity", "methods_and_checks": ["DFT in VASP at 0 K, in small ordered cells, from structures that the learned potential PET-MAD proposed. Each functional has its own relaxations. A ferroelectric cell's permittivity is that of one frozen domain. So a dopant or strain that makes it more polar can lower it here, and yet raise it at room temperature, by bringing the Curie point nearer. No such permittivity has a check against measurements. Of the checks against measurements that bear on such cells, r²SCAN+rVV10 passed 1 and missed 2, as the members' records say. None was of a superlattice. Undoped rutile TiO₂ is much too soft here. Its permittivity in r²SCAN+rVV10 is about 270 along a and 440 along c, against a measured 90 and 167 at room temperature, and 115 and 251 at 4 K (Samara and Peercy). So it probably turns polar too readily with strain or dopants. In PBEsol even the stress-free crystal distorts, by its vibration at (½, ½, ¼), which the real one doesn't."], "members": [{"member": "GeO₂", "r²SCAN+rVV10": 10.5, "LDA": 10.9}, {"member": "HfO₂", "note": "Its own record lists a doubt.", "r²SCAN+rVV10": 13.1, "LDA": 11.6}, {"member": "SiO₂", "note": "Its own record lists a doubt.", "r²SCAN+rVV10": 12.7, "LDA": 10.1}, {"member": "SnO₂", "note": "Its own record lists a doubt.", "r²SCAN+rVV10": 6.9, "LDA": 6.2}, {"member": "ZrO₂", "note": "Its own record lists a doubt.", "r²SCAN+rVV10": 14.0, "LDA": 12.2}], "agreement": {"margin": 0.4, "all methods": {"on_each_member's_sign": {"agree": 5, "disagree": 0}, "on_each_pair's_order": {"agree": 5, "disagree": 3, "too_close_to_tell": 2}}, "LDA against r²SCAN+rVV10": {"on_each_member's_sign": {"agree": 5, "disagree": 0}, "on_each_pair's_order": {"agree": 8, "disagree": 1, "too_close_to_tell": 1}, "mean_difference": -1.24, "mean_absolute_difference_as_percent_of_the_mean_size": 12.2, "mean_absolute_difference_in_changes_between_members_as_percent_of_their_mean_size": 42.3}}}, {"quantity": "the permittivity between fields of ±1 MV/cm normal to the layers", "methods_and_checks": ["DFT in VASP at 0 K, in small ordered cells, from structures that the learned potential PET-MAD proposed. Each functional has its own relaxations. Of the checks against measurements that bear on such cells, r²SCAN+rVV10 passed none and missed 1, as the members' records say. None was of a superlattice."], "members": [{"member": "GeO₂", "r²SCAN+rVV10": 37.7, "LDA": 37.0}, {"member": "HfO₂", "note": "Its own record lists a doubt.", "r²SCAN+rVV10": 59.0, "LDA": 65.6}, {"member": "SiO₂", "note": "Its own record lists a doubt.", "r²SCAN+rVV10": 34.0, "LDA": 33.2}, {"member": "SnO₂", "note": "Its own record lists a doubt.", "r²SCAN+rVV10": 32.9, "LDA": 34.2}, {"member": "ZrO₂", "note": "Its own record lists a doubt.", "r²SCAN+rVV10": 72.9, "LDA": 79.4}], "agreement": {"margin": 2.2, "all methods": {"on_each_member's_sign": {"agree": 5, "disagree": 0}, "on_each_pair's_order": {"agree": 9, "disagree": 0, "too_close_to_tell": 1}}, "LDA against r²SCAN+rVV10": {"on_each_member's_sign": {"agree": 5, "disagree": 0}, "on_each_pair's_order": {"agree": 9, "disagree": 0, "too_close_to_tell": 1}, "mean_difference": 2.58, "mean_absolute_difference_as_percent_of_the_mean_size": 6.7, "mean_absolute_difference_in_changes_between_members_as_percent_of_their_mean_size": 21.0}}}, {"quantity": "the gap, in eV", "methods_and_checks": ["DFT in VASP at 0 K, in small ordered cells, from structures that the learned potential PET-MAD proposed. Each functional has its own relaxations, but for the hybrids and any G₀W₀, which are on the r²SCAN+rVV10 structures. Of the checks against measurements that bear on such cells, HSE06 passed 1 and missed none, as the members' records say. None was of a superlattice."], "members": [{"member": "GeO₂", "r²SCAN+rVV10": 2.08, "LDA": 1.67, "HSE06": 3.32, "dielectric-dependent hybrid": 3.09}, {"member": "HfO₂", "note": "Its own record lists a doubt.", "r²SCAN+rVV10": 2.58, "LDA": 2.16, "HSE06": 3.8, "dielectric-dependent hybrid": 3.71}, {"member": "SiO₂", "note": "Its own record lists a doubt.", "r²SCAN+rVV10": 1.76, "LDA": 1.43, "HSE06": 2.99, "dielectric-dependent hybrid": 2.83}, {"member": "SnO₂", "note": "Its own record lists a doubt.", "r²SCAN+rVV10": 2.49, "LDA": 2.06, "HSE06": 3.73, "dielectric-dependent hybrid": 3.64}, {"member": "ZrO₂", "note": "Its own record lists a doubt.", "r²SCAN+rVV10": 2.61, "LDA": 2.17, "HSE06": 3.81, "dielectric-dependent hybrid": 3.7}], "agreement": {"margin": 0.02, "all methods": {"on_each_member's_sign": {"agree": 5, "disagree": 0}, "on_each_pair's_order": {"agree": 9, "disagree": 0, "too_close_to_tell": 1}}, "LDA against r²SCAN+rVV10": {"on_each_member's_sign": {"agree": 5, "disagree": 0}, "on_each_pair's_order": {"agree": 9, "disagree": 0, "too_close_to_tell": 1}, "mean_difference": -0.406, "mean_absolute_difference_as_percent_of_the_mean_size": 17.6, "mean_absolute_difference_in_changes_between_members_as_percent_of_their_mean_size": 10.9}, "HSE06 against r²SCAN+rVV10": {"on_each_member's_sign": {"agree": 5, "disagree": 0}, "on_each_pair's_order": {"agree": 9, "disagree": 0, "too_close_to_tell": 1}, "mean_difference": 1.23, "mean_absolute_difference_as_percent_of_the_mean_size": 53.2, "mean_absolute_difference_in_changes_between_members_as_percent_of_their_mean_size": 4.5}, "dielectric-dependent hybrid against r²SCAN+rVV10": {"on_each_member's_sign": {"agree": 5, "disagree": 0}, "on_each_pair's_order": {"agree": 9, "disagree": 0, "too_close_to_tell": 1}, "mean_difference": 1.09, "mean_absolute_difference_as_percent_of_the_mean_size": 47.3, "mean_absolute_difference_in_changes_between_members_as_percent_of_their_mean_size": 15.5}}}]}